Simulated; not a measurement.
{"formula": "YbVO4", "space_group": "I4_1/amd", "property": "relaxed structure and ground state", "method": {"name": "MS2", "program": "VASP 6.6.1", "in_general": "The crystal is relaxed with density functional theory in VASP, a plane-wave PAW code, using MS2, a meta-GGA functional, with spin. DFT starts from a learned potential's guess (PET-MAD or PET-OMat) where that lies near the starting structure, and from the starting structure too where the guess goes far. A few collinear magnetic orders are tried wherever a moment survives, and the relaxation keeps the starting symmetry unless such an order lowers it. All this is at 0 K, for perfectly ordered crystals, without zero-point energy, spin–orbit coupling, a Hubbard U or long-range dispersion forces. VASP gives the energies, forces and stresses, and our own optimiser moves the atoms and the cell, with the stress corrected for the finite cutoff. In our tests, runs on one structure settled in states up to 0.17 eV per atom apart, and volumes were up to 8% too small."}, "notes": ["Yb's 4f electrons are in the valence. Functionals often place such levels poorly, and we haven't tested MS2 on them."], "caution": "Some of these results are doubtful; see the notes after them.", "structure": {"origin_choice": 2, "cell": {"a": 7.05, "c": 6.214}, "sites": [["Yb", "4a", 0, 0.75, 0.125], ["V", "4b", 0, 0.25, 0.375], ["O", "16h", 0, 0.0638, 0.1992]], "relaxed_in": "MS2", "starting_structure": "a calculated one from the Materials Project", "before_relaxation": {"space_group": "I4_1/amd", "origin_choice": 2, "cell": {"a": 7.285, "c": 6.414}, "sites": [["Yb", "4a", 0, 0.75, 0.125], ["V", "4b", 0, 0.25, 0.375], ["O", "16h", 0, 0.0632, 0.2066]]}}, "values": {"volume_Å3_per_atom": 12.87, "density_g_per_cm3": 6.19, "formation_energy_eV_per_atom": -2.907, "band_gap_eV": 0.7, "least_direct_gap_eV": 0.74, "magnetic_order": "ferromagnetic", "net_spin_moment_μB_per_formula_unit": 1.0, "largest_atomic_spin_moment_μB": 0.95}, "notes_on_the_results": {"notes": ["Relaxed YbVO₄: space group I4_1/amd, 12 atoms in the primitive cell, 12.87 Å³ per atom, 6.19 g/cm³", "Neighbours: Yb has 8 O (4 at 2.26 and 4 at 2.40 Å) [distorted YbO₈ triangular dodecahedron]. V has 4 O at 1.71 Å [VO₄ tetrahedron, angles 100 to 114°]. O has 1 V at 1.71 Å and 2 Yb at 2.26 and 2.40 Å. The shortest Yb–V distance is 3.11 Å, Yb–Yb 3.85 Å and V–V 3.85 Å.", "Formation energy: −2.907 eV per atom, from fcc Yb (space group Fm-3m), bcc V (space group Im-3m) and O₂ molecules.", "Magnetism: undecided, since the lowest states are too close to rank with confidence. One has opposed spins and no net moment, and the results here are for another, which is ferromagnetic, with a net moment of 1.00 μB per formula unit (μ₀M = 0.151 T). The moments within atomic spheres, whose radii are about 0.4 of each atom's shortest bond and so grow with it, are Yb 0.95 μB.", "This is the lowest state found from 19 collinear starts (one more did not converge). On one structure close to the final one, rougher runs with fewer k-points give the states these energies in meV per Yb, by the share of Yb–Yb pairs that are opposed: parallel, 0; all at 3.85 Å, +0.1; 1/4 at 3.85 Å, +6.2; 3/4 at 3.85 Å, +6.3. With each relaxed and with the full k-points, the best other state lies 0.2 meV per Yb higher. The gap depends on the order: in MS2 and on the same k-points, the other state, with opposed spins and no net moment, has a gap that is 0.10 eV wider. The list leaves out further states, from +14.3 up.", "The starting symmetry leaves electrons in a partly filled degenerate level, so strains that split it were tried too, and led to this state.", "Parallel spins gain 204 meV per Yb on leaving the crystal's symmetry, under which the electrons share a degenerate level's orbitals equally. That comes from filling some of those orbitals rather than others, together with the distortion, and mostly from the filling if the atoms hardly move.", "Spin–orbit coupling, which is left out here, splits an f shell's levels by itself, so the real crystal may have no such gain and no such distortion.", "That distortion strains the crystal by up to 0.3% and shifts atoms by up to 0.01 Å, which is averaged out in the structure above.", "Band gap (MS2): 0.70 eV, indirect, from a point near k = (0, 0, 0.8) to a point near k = (0, 0, 0.39). Both edges belong to the minority spin. The least direct gap within one spin is 0.74 eV, at a point near k = (0, 0, 0.52). Here k is in the reciprocal axes of the conventional cell."]}, "run_times": {"this_calculation": ["VASP, MS2 single point, 16 runs (12 atoms, light settings): from 18 min (32 k-points, spin-polarised) to 3.1 h (4×4×4 k-mesh, spin-polarised) on 4 vCPUs, summing to 25 h.", "VASP, MS2 single point, 11 runs (spin-polarised): from 45 min (24 atoms, 32 k-points, light settings) to 5.5 h (24 atoms, 64 k-points, light settings) on 16 vCPUs, summing to 35 h.", "The learned potential PET-OMat, finite-difference Hessian to precondition DFT's relaxation, 3 runs: from 8 s (12 atoms) to 10 s (24 atoms) on 4 vCPUs, summing to 26 s.", "VASP, MS2 relaxation, 2 runs (12 atoms, spin-polarised, 4 steps): 58 min (5×5×5 k-mesh) and 2.2 h (4×4×4 k-mesh) on 16 vCPUs (AMD EPYC).", "VASP, MS2 single point, unfinished (48 atoms, 32 k-points, spin-polarised, light settings): 6.0 h on 16 vCPUs (AMD EPYC).", "VASP, MS2 relaxation, unfinished (24 atoms, 32 k-points, spin-polarised): 6.0 h on 16 vCPUs (AMD EPYC).", "VASP, MS2 single point with band energies (12 atoms, 5×5×5 k-mesh, bands at 170 k-points, spin-polarised): 52 min on 16 vCPUs (AMD EPYC).", "Together these used 909 vCPU-hours."]}}